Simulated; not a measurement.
{"formula": "TiVI6", "space_group": "P-31m", "property": "altermagnetism and spin splitting", "method": {"name": "r²SCAN+U+rVV10 (U = 1.4 eV on Ti and 1 eV on V)", "program": "dft", "known_error": "Its classing of a given order agreed with a second analysis for all 137 antiferromagnets in our tests, so it is as sure as the calculated order and structure."}, "notes": ["In the calculated order, spins are opposed in all of the V–V pairs at 6.62 Å and in none at 7.09 Å. The real crystal's pattern can be another.", "The values leave out spin–orbit coupling.", "The remaining notes are on the crystal's structure and ground state.", "In our tests on five chlorides and bromides, the gap in r²SCAN with a U was up to 1.5 eV too narrow.", "r²SCAN+U+rVV10 can choose the wrong magnetic order, or give one to a crystal that really has none."], "structure": {"cell": {"a": 7.094, "c": 6.616}, "sites": [["Ti", "1a", 0, 0, 0], ["V", "1b", 0, 0, 0.5], ["I", "6k", 0.3161, 0, 0.2442]], "relaxed_in": "r²SCAN+U+rVV10 (U = 1.4 eV on Ti and 1 eV on V)", "starting_structure": "a calculated one, made by putting other elements into a structure from the Materials Project or the Crystallography Open Database and relaxing it with the learned potential PET-OMat"}, "values": {"is_altermagnet": false, "largest_spin_moment_within_a_sphere_μB": 2.51}, "ground_state": {"method": "r²SCAN+U+rVV10", "program": "dft", "energy_above_hull_meV_per_atom": 11, "magnetic_order": "antiferromagnetic"}, "notes_on_the_results": {"notes": ["It isn't an altermagnet, since a translation takes one spin's atoms to the other's, which makes the two spins' bands the same at every k-point. None of the orders that were searched is one."]}}